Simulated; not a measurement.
{"formula": "Rb3CeU2S6", "space_group": "C2/m", "property": "band gap", "method": {"name": "HSE06, without phonons or spin–orbit coupling", "program": "dft", "known_error": "We have no test on such magnets, and in our tests on four magnetic dioxides of actinides HSE06 missed the measured gap by 0.3 eV on average."}, "notes": ["HSE06 with spin–orbit coupling isn't set up here for magnets.", "Spin–orbit coupling, which is left out, splits a partly filled f shell, and may change this gap markedly.", "Coordinates of k are in the reciprocal axes of the conventional cell.", "The remaining notes are on the crystal's structure and ground state.", "r²SCAN leaves the 4f electron of trivalent Ce at the Fermi level, which can make an insulator a metal. A partly filled 4f shell has several states in r²SCAN, and a calculation can end in one that is up to 0.1 eV per atom above the lowest.", "A partly filled 5f shell has several states in r²SCAN, and a calculation can end in one that is up to 0.1 eV per atom above the lowest, with another gap and another ranking of the magnetic orders.", "The ground state's moments on uranium are the spins alone, without the orbital moments that spin–orbit coupling brings. The real moments on uranium, and their order, may be quite different, or they may vanish.", "r²SCAN puts the filled 5f levels of uranium too high and the empty ones too low, so the real gap may be much wider than r²SCAN's.", "r²SCAN+rVV10 can choose the wrong magnetic order, or give one to a crystal that really has none."], "caution": "The crystal's structure or ground state is in some doubt; see the notes after the results.", "values": {"band_gap_eV": 0.8, "gap_type": "direct", "valence_top_at": "zone-boundary point k = (0, 1, 0)", "conduction_bottom_at": "zone-boundary point k = (0, 1, 0)", "least_direct_gap_eV": 0.8, "band_gap_with_spin_orbit_eV": null}, "structure": {"cell": {"a": 7.243, "b": 12.545, "c": 8.004, "beta": 107.56}, "sites": [["Rb", "2a", 0, 0, 0], ["Rb", "4g", 0, 0.335, 0], ["Ce", "2d", 0, 0.5, 0.5], ["U", "4h", 0, 0.1668, 0.5], ["S", "4i", 0.2277, 0, 0.6984], ["S", "8j", 0.2356, 0.3308, 0.6991]], "relaxed_in": "r²SCAN+rVV10", "starting_structure": "a calculated one from the Alexandria database"}, "ground_state": {"method": "r²SCAN+rVV10", "program": "dft", "energy_above_hull_meV_per_atom": 0, "band_gap_eV": 0.11, "band_gap_with_spin_orbit_eV": 0.0, "magnetic_order": "ferromagnetic", "kind_of_order_is_decided_in_this_method": false}, "notes_on_the_results": {"notes": ["Both edges belong to the majority spin.", "The remaining notes are on the crystal's structure and ground state.", "The magnetic order is undecided, since an order that lay near or below parallel spins in rougher runs has no final run on this structure."]}, "run_times": {"this_property": ["HSE06 single point with band energies, 3 runs (12 atoms, 3×3×3 k-mesh, bands at 8 k-points, spin-polarised): 7.2 to 47 min each on 16 vCPUs, summing to 85 min.", "PBEsol+U single point, 2 runs (12 atoms, 8 k-points, spin-polarised): 25 s to 3.1 min each on 4 vCPUs (Intel Xeon).", "PBEsol+U search for the lowest filling of the orbitals (12 atoms, 8 k-points, spin-polarised, light settings): 3.0 min on 4 vCPUs (Intel Xeon).", "Together these used 23 vCPU-hours."]}}